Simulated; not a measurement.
{"formula": "FrAm(SeO4)2", "space_group": "P-1", "property": "effective masses", "method": {"name": "r²SCAN without spin–orbit coupling or phonons, as the bare bands' conductivity masses, averaged over each edge's carriers at 300 K", "program": "The DFT code and BoltzTraP2 26.3.1"}, "notes": ["A carrier's mass is the harmonic mean over directions.", "The distance to the next band is the least at one k-point, among the states within 0.1 eV of the edge.", "A density-of-states mass is that of one band with both spins which would hold as many carriers.", "The moments are held in their order, which a real crystal may have lost at 300 K. Another order, even of nearly the same energy, can halve or double a heavy mass.", "Values are capped at 50 mₑ. A heavier mass is only rough, and the interpolation's noise can make it far too light.", "In reality an actinide's 5f bands are much changed by spin–orbit coupling and by correlation, which are left out, so the figures for any edge that is made of them are only a rough guide.", "Coordinates of k are in the reciprocal axes of the conventional cell.", "The remaining notes are on the crystal's structure and ground state.", "Nearly all the compounds of Am and Fr from which the hull is built are copies of like elements' compounds, so a missing competing phase is likelier than usual.", "A partly filled 5f shell has several states in r²SCAN, and a calculation can end in one that is up to 0.1 eV per atom above the lowest, with another gap and another ranking of the magnetic orders. An order of the 5f electrons can distort a crystal far more here than it really does: in our tests it strained a cubic one by 3.5%. In our tests against measurement, r²SCAN bound trivalent americium too weakly, by about 0.8 eV for each Am atom, and tetravalent by 0.4. So it can make americium divalent where it really isn't.", "The ground state's moments on americium are the spins alone, without the orbital moments that spin–orbit coupling brings. In trivalent americium, the usual kind, the orbital moment cancels the spin, so americium may really have no moment.", "r²SCAN puts the filled 5f levels of americium too high and the empty ones too low, so the real gap may be much wider than r²SCAN's, as it was by 1.5 to 2 eV in our tests of three dioxides.", "The ground state's two gaps alone don't show whether spin–orbit coupling has inverted the bands.", "With spin–orbit coupling a gap in r²SCAN is usually too narrow, unless the bands are inverted, so it needn't be nearer the real one than the gap without.", "r²SCAN can choose the wrong magnetic order, or give one to a crystal that really has none."], "caution": "Some of these results are doubtful; see the notes after them.", "structure": {"cell": {"a": 5.425, "b": 5.494, "c": 9.282, "alpha": 90.13, "beta": 90.35, "gamma": 118.06}, "sites": [["Fr", "1a", 0, 0, 0], ["Am", "1b", 0, 0, 0.5], ["Se", "2i", 0.3449, 0.6618, 0.2814], ["O", "2i", 0.0991, 0.3659, 0.3445], ["O", "2i", 0.2986, 0.9158, 0.3494], ["O", "2i", 0.3343, 0.6625, 0.1072], ["O", "2i", 0.3477, 0.2959, 0.6612]], "relaxed_in": "r²SCAN", "starting_structure": "a guess, made by putting other elements into another crystal's structure, with its cell estimated from like compounds, by learned potentials and a fit to DFT's volumes"}, "values": {"electron_mass_mₑ": "over 50", "electron_masses_by_direction_mₑ": {"at 6° from [110]": 29, "at 5° from [1−10]": "over 50", "along c": "over 50"}, "electron_density_of_states_mass_mₑ": 13, "effective_density_of_conduction_states_at_300_K_per_cm3": 1.2e+21, "conduction_bottom_at": "zone-boundary point k = (0.5, 0, −0.5)", "distance_to_the_next_conduction_band_of_its_spin_eV": 1.73, "distance_to_the_conduction_bottom_of_the_other_spin_eV": 1.94, "hole_mass_mₑ": 11, "hole_masses_by_direction_mₑ": {"along b": 3.9, "normal to the bc plane": "over 50", "along c": "over 50"}, "hole_density_of_states_mass_mₑ": 8.7, "effective_density_of_valence_states_at_300_K_per_cm3": 6.5e+20, "valence_top_at": "zone-boundary point k = (0.5, 0, 0)", "distance_to_the_next_valence_band_of_its_spin_eV": 0.02, "distance_to_the_valence_top_of_the_other_spin_eV": 2.1}, "ground_state": {"method": "r²SCAN", "program": "dft", "energy_above_hull_meV_per_atom": 0, "magnetic_order": "ferromagnetic", "kind_of_order_is_decided_in_this_method": false}, "notes_on_the_results": {"notes": ["Electrons, whose edge lies at the zone-boundary point k = (0.5, 0, −0.5): 29.4 mₑ at 6° from [110], 57 at 5° from [1−10] and 1600 along c, with a harmonic mean of 57. Their density-of-states mass, that of one band with both spins which would hold as many carriers as all their valleys do, is 12.9 mₑ. At the edge's own wavevector, the next band of its spin lies 2.50 eV higher. Among the states within 0.1 eV of the edge, that vertical distance falls to about 1.73 eV. The other spin's edge lies about 1.94 eV higher.", "The valence band comes within 0.02 eV of its top at the zone-boundary point k = (0.5, 0, −0.5) too.", "Holes, whose edge lies at the zone-boundary point k = (0.5, 0, 0): 3.90 mₑ along b, 67 normal to the bc plane and 2400 along c, with a harmonic mean of 11.0. Their band comes within 0.02 eV of that edge at the zone-boundary point k = (0.5, 0, −0.5), where the gap counts as direct. Their density-of-states mass, that of one band with both spins which would hold as many carriers as all their valleys do, is 8.73 mₑ. At the edge's own wavevector, the next band of its spin lies 0.11 eV lower. Among the states within 0.1 eV of the edge, that vertical distance falls to about 0.02 eV. The other spin's edge lies about 2.10 eV lower.", "The gap of these bands, 0.72 eV, is well under HSE06's, 3.42, so their edges may be other states than the real ones, or have other shapes.", "The remaining notes are on the crystal's structure and ground state.", "The crystal's relaxation began in space group P-3 with 12 atoms in the primitive cell, and didn't keep that symmetry.", "The magnetic order is undecided, since the lowest states are too close to rank with confidence."], "on_the_method": {"known_error": "We have no test on magnets or on bands as narrow as its electrons' and holes', whose masses depend strongly on the functional, and whose real carriers often hop as small polarons."}}, "run_times": {"this_property": ["r²SCAN single point with band energies, 5 runs (12 atoms, 168 k-points, spin-polarised): from 39 s (bands at 1 k-point) to 2.6 min (bands at 320 k-points) on 16 vCPUs, summing to 7.8 min.", "BoltzTraP2, band interpolation and Boltzmann transport (12 atoms, 4 bands, 308 irreducible k-points): 5 s on 4 vCPUs (AMD EPYC).", "Together these used 2.1 vCPU-hours."]}}